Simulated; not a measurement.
{"formula": "BaMgZnBi2", "space_group": "P3m1", "property": "plasma frequency and Fermi velocity", "method": {"name": "r²SCAN+rVV10", "program": "The DFT code and BoltzTraP2 26.3.1", "known_error": "In our tests on 28 metals, its plasma frequencies missed the measured ones by 13% in the median and were mostly too high, most of all in the magnets Fe and FeSn, at 1.7 and 2.6 times the measured."}, "caution": "Some of these results are doubtful; see the notes after them.", "structure": {"cell": {"a": 4.757, "c": 8.184}, "sites": [["Ba", "1a", 0, 0, 0], ["Mg", "1b", "1/3", "2/3", 0.3815], ["Zn", "1c", "2/3", "1/3", 0.6245], ["Bi", "1b", "1/3", "2/3", 0.7328], ["Bi", "1c", "2/3", "1/3", 0.2722]], "relaxed_in": "r²SCAN+rVV10", "starting_structure": "a calculated one from the Open Quantum Materials Database"}, "values": {"plasma_frequency_eV": null, "rms_fermi_velocity_1e5_m_per_s": null, "resistivity_times_mean_free_path_1e-16_ohm_m2": null}, "ground_state": {"method": "r²SCAN+rVV10", "program": "dft", "energy_above_hull_meV_per_atom": 51, "magnetic_order": "none"}, "notes_on_the_results": {"notes": ["BoltzTraP2 interpolated the bands from 7999 irreducible k-points. The sums over the Fermi surface are at 300 K, without spin–orbit coupling. The plasma frequency is Drude's, unscreened. All electrons are taken to have one mean free path λ, which isn't calculated. Correlations that make electrons heavier are left out. The figures below failed a check, so they are only a guide, and aren't given as values.", "The plasma frequency is 0.24 eV in the ab plane and 0.11 along c, with a root mean square of 0.20. The root-mean-square velocity is 3.94 × 10⁵ m/s. On their own k-mesh, these sums have 0.003 states per eV and atom at the Fermi level.", "The resistivity times λ is 4300 × 10⁻¹⁶ Ω m² in the ab plane and 13000 along c, with a harmonic mean of 5600. A product of over 999 isn't given as a value, since it is only rough, and the k-mesh's noise can make it far too low.", "With under 0.02 states per eV and atom at the Fermi level the sums are unsure, since the k-meshes may miss or misjudge such small pockets of carriers. The valence and conduction bands overlap by next to nothing, if at all, so the number of carriers depends strongly on the temperature.", "A plasma frequency under 0.2 eV may be mostly the k-mesh's noise.", "The remaining notes are on the crystal's structure and ground state.", "The ground state's bands, in r²SCAN+rVV10, touch or overlap only slightly, and that functional can close a real gap."]}, "run_times": {"this_property": ["r²SCAN+rVV10 single point with band energies (5 atoms, 320 k-points, bands at 69 k-points): 21 s on 4 vCPUs (AMD EPYC).", "r²SCAN+rVV10 single point with band energies, 11 runs (5 atoms, 320 k-points): from 8 s (bands at 161 k-points) to 62 s (bands at 4,000 k-points) on 16 vCPUs (AMD EPYC), summing to 4.0 min.", "BoltzTraP2, band interpolation and Boltzmann transport, 5 runs (5 atoms, 4 bands): from 3 s (69 irreducible k-points) to 57 s (2,828 irreducible k-points) on 4 vCPUs (AMD EPYC), summing to 74 s.", "BoltzTraP2, band interpolation and Boltzmann transport (5 atoms, 4 bands, 7,999 irreducible k-points): 4.0 min on 32 vCPUs (AMD EPYC).", "Together these used 3.3 vCPU-hours."]}}